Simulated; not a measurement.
{"formula": "Sc4HfIn5", "space_group": "P4/mmm", "property": "magnetic moments under pressure", "method": {"name": "r²SCAN, from cells of slightly less and more volume with the shape and atoms relaxed, at 0 K", "program": "dft", "known_error": "In our tests of r²SCAN on three strongly magnetic metals, the net moment's fall with pressure was within 12% of the measured one in two of them, but three times too small in YFe₂, and in 29 crystals whose d ln m/d ln V was 1 or more, another meta-GGA found no magnetic order in half, and typically differed by a factor of two in the rest."}, "notes": ["The values leave out spin–orbit coupling.", "The remaining notes are on the crystal's structure and ground state.", "r²SCAN can give a metal moments that are too large, or that the real one lacks, and can choose the wrong order."], "caution": "The crystal's structure or ground state is in some doubt; see the notes after the results.", "structure": {"cell": {"a": 3.167, "c": 21.963}, "sites": [["Sc", "2g", 0, 0, 0.1988], ["Sc", "2g", 0, 0, 0.3997], ["Hf", "1a", 0, 0, 0], ["In", "1d", 0.5, 0.5, 0.5], ["In", "2h", 0.5, 0.5, 0.0991], ["In", "2h", 0.5, 0.5, 0.2996]], "relaxed_in": "r²SCAN", "starting_structure": "a calculated one from the Alexandria database"}, "values": {"log_moment_slope_with_log_volume": 0.59, "hydrostatic_bulk_modulus_GPa": 77.8}, "ground_state": {"method": "r²SCAN", "program": "dft", "energy_above_hull_meV_per_atom": 1, "magnetic_order": "antiferromagnetic", "kind_of_order_is_decided_in_this_method": false}, "notes_on_the_results": {"notes": ["With 2% less and more volume (steps of 0.02 in ln V), and the shape and atoms relaxed, in the same magnetic order, the pressure changes by +1.62 and −1.49 GPa, which is a bulk modulus of 77.8 GPa. Each 1% of volume changes a by 0.35% and c by 0.31%.", "The integral of the spin density's size, which is 0.24 μB per atom, changes by −1.16% when squeezed and by +1.22% when stretched, so d ln m/d ln V is 0.59.", "The remaining notes are on the crystal's structure and ground state.", "The magnetic order is undecided, since the lowest states are too close to rank with confidence."]}, "run_times": {"this_property": ["r²SCAN relaxation in a fixed cell, 5 runs (10 atoms, 484 k-points, spin-polarised): from 23 s (1 step) to 56 s (3 steps) on 16 vCPUs (AMD EPYC), summing to 3.0 min."]}}